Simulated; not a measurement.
{"formula": "MgI2", "space_group": "P-3m1", "property": "relaxed structure and ground state", "method": {"name": "r²SCAN-L", "program": "VASP 6.6.1", "in_general": "The crystal is relaxed with density functional theory in VASP, a plane-wave PAW code, using r²SCAN-L, a meta-GGA functional that takes the density's Laplacian in place of the orbitals' kinetic energy, with spin. DFT starts from a learned potential's guess (PET-MAD or PET-OMat) where that lies near the starting structure, and from the starting structure too where the guess goes far. A few collinear magnetic orders are tried wherever a moment survives, and the relaxation keeps the starting symmetry unless such an order lowers it. All this is at 0 K, for perfectly ordered crystals, without zero-point energy, spin–orbit coupling, a Hubbard U or long-range dispersion forces. VASP gives the energies, forces and stresses, and our own optimiser moves the atoms and the cell, with the stress corrected for the finite cutoff. With moments it converges badly in VASP at these settings. In our tests on 16 small magnets a tenth of its runs failed, and only four crystals had a result after four or more hours on 16 CPUs. Four elements that it doesn't take here converged in it to energies that seem too low by over 0.1 eV per atom, and a compound could do the same.", "caveats": ["Spin–orbit coupling, which is left out, may narrow this gap. In our tests on 207 iodides, pooled over methods from PBE and r²SCAN to hybrids and G₀W₀, it took 0.2 eV off the gap in the median, and up to 0.5.", "In our tests this functional took one or more elements, which it isn't run on, to energies that seem too low by over 0.1 eV per atom. A compound could do the same."]}, "structure": {"cell": {"a": 4.164, "c": 7.121}, "sites": [["Mg", "1a", 0, 0, 0], ["I", "2d", "1/3", "2/3", 0.2328]], "relaxed_in": "r²SCAN-L", "starting_structure": "a measured one from the Crystallography Open Database", "before_relaxation": {"space_group": "P-3m1", "cell": {"a": 4.154, "c": 6.862}, "sites": [["Mg", "1a", 0, 0, 0], ["I", "2d", "1/3", "2/3", 0.2424]]}}, "values": {"volume_Å3_per_atom": 35.65, "density_g_per_cm3": 4.32, "formation_energy_eV_per_atom": -1.156, "band_gap_eV": 4.03, "least_direct_gap_eV": 4.38, "magnetic_order": "none"}, "measured": ["Measured at 150 K: a = 4.154 Å and c = 6.862 Å (Brogan et al., Acta Crystallographica C, 2003; COD 2013551). The relaxed volume is 4.3% larger. In the measured cell, the relaxed fractional coordinates put every atom within 0.07 Å of its measured place."], "notes_on_the_results": {"notes": ["Relaxed MgI₂: space group P-3m1, 3 atoms in the primitive cell, 35.65 Å³ per atom, 4.32 g/cm³", "Neighbours: Mg has 6 I at 2.92 Å [MgI₆ octahedron]. I has 3 Mg at 2.92 Å.", "The strongest bonds, judged by their lengths, form layers, and the shortest contact between those is I–I at 4.50 Å.", "Formation energy: −1.156 eV per atom, from hcp Mg (space group P6_3/mmc) and solid I₂ (space group Cmce).", "Magnetism: no moments survive from a start with parallel spins.", "Band gap (r²SCAN-L): 4.03 eV, indirect, from Γ to a point near k = (0, 0.48, 0.32). The least direct gap is 4.38 eV, at Γ. Spin–orbit coupling, which is left out, may narrow this gap. In our tests on 207 iodides, pooled over methods from PBE and r²SCAN to hybrids and G₀W₀, it took 0.2 eV off the gap in the median, and up to 0.5. Here k is in the reciprocal axes of the conventional cell."]}, "run_times": {"this_calculation": ["VASP, r²SCAN-L single point (3 atoms, 75 k-points, spin-polarised, light settings): 86 s on 4 vCPUs (AMD EPYC).", "The learned potential PET-OMat, finite-difference Hessian to precondition DFT's relaxation, 2 runs (3 atoms): 9 s each on 4 vCPUs (AMD EPYC).", "VASP, r²SCAN-L relaxation (3 atoms, 75 k-points, 3 steps): 2.3 min on 4 vCPUs (AMD EPYC).", "VASP, r²SCAN-L relaxation (3 atoms, 240 k-points, 3 steps): 69 s on 16 vCPUs (Intel Xeon).", "VASP, r²SCAN-L single point with band energies (3 atoms, 144 k-points, bands at 95 k-points): 2.0 min on 4 vCPUs (AMD EPYC).", "Together these used 42 vCPU-minutes."]}}